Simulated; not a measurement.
{"formula": "CsRbTlBr3", "space_group": "P2_1/m", "property": "Bader charges", "method": {"name": "r²SCAN+rVV10, with Bader's analysis of the density", "program": "our DFT code", "known_error": "In our tests on over 100 crystals, our DFT code's and VASP's mean charges of an element differed by 0.01 e in the median, and by about 0.3 e at most, in perchlorates, where our DFT code's match a calculation with all the electrons."}, "notes": ["Sites are numbered by element in the order of the structure's list, and are given only where an element's atoms differ by 0.05 e or more.", "A Bader charge is not an oxidation state: in a salt it's usually smaller, and in an alloy it also counts how the atoms share the space.", "Our own script averages the atoms' charges, and gives any maximum of the density on a bond between two like atoms of a non-metal or metalloid to those atoms.", "The values leave out spin–orbit coupling.", "The remaining notes are on the crystal's structure and ground state.", "Without spin–orbit coupling, the gap in r²SCAN+rVV10 of a halide of Tl or Pb is typically about 10% too narrow.", "With spin–orbit coupling a gap in r²SCAN+rVV10 is usually too narrow, so it needn't be nearer the real one than the gap without."], "values": {"mean_charges_e": {"Cs": 0.84, "Rb": 0.84, "Tl": 0.64, "Br": -0.77}, "charges_of_unlike_sites_e": {"Br1": -0.79, "Br2": -0.8, "Br3": -0.73}, "mean_basin_volumes_Å3": {"Cs": 39.4, "Rb": 29.3, "Tl": 35.5, "Br": 44.4}}, "structure": {"cell": {"a": 8.508, "b": 4.683, "c": 12.646, "beta": 103.1}, "sites": [["Cs", "2e", 0.1547, 0.25, 0.194], ["Rb", "2e", 0.7351, 0.25, 0.4476], ["Tl", "2e", 0.3702, 0.25, 0.8619], ["Br", "2e", 0.0576, 0.25, 0.6673], ["Br", "2e", 0.5492, 0.25, 0.6586], ["Br", "2e", 0.7621, 0.25, 0.0095]], "relaxed_in": "r²SCAN+rVV10", "starting_structure": "a calculated one from the Alexandria database"}, "ground_state": {"method": "r²SCAN+rVV10", "program": "our DFT code", "energy_above_hull_meV_per_atom": 45, "magnetic_order": "none"}, "notes_on_the_results": {"notes": ["The basins leave out 3% of the cell, where the density is under 0.001 electrons per bohr³."]}, "run_times": {"this_property": ["Our DFT code, r²SCAN+rVV10 single point with Bader charges (12 atoms, 80 k-points): 10 s on 16 vCPUs (Intel Xeon)."]}}